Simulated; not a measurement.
{"formula": "AgMgSnSe4", "space_group": "Imma", "property": "electric field gradients and quadrupole couplings", "method": {"name": "r²SCAN+rVV10", "program": "dft", "known_error": "In our tests on 74 crystals, 83 quadrupole couplings of various elements lay typically 10% from the measured ones, and within 25% four times in five, though small ones can be far off."}, "notes": ["The gradients are for atoms at rest. Vzz is the tensor's principal value of largest size. A coupling is the size of eQVzz/h, for the isotope's tabulated quadrupole moment Q (Stone, IAEA, INDC(NDS)-0833, 2021). A site's number counts its element's sites in the structure's order.", "Spin–orbit coupling is left out, which can move the gradients at and beside Sn. In our tests it moved some heavy elements' by next to nothing, and Bi's in Bi₂Se₃ by over half."], "caution": "Some of these results are doubtful; see the notes after them.", "values": {"sites": {"Ag": {"Vzz_1e21_V_per_m2": 4.39, "asymmetry": 0.9}, "Mg": {"Vzz_1e21_V_per_m2": 0.53, "asymmetry": 0.46, "Vzz_axis": "along a", "isotope": "25Mg", "quadrupole_coupling_size_MHz": 2.53, "highest_NQR_line_MHz": 0.732}, "Sn": {"Vzz_1e21_V_per_m2": -8.75, "asymmetry": 0.49}, "Se1": {"Vzz_1e21_V_per_m2": -21.7, "asymmetry": 0.04}, "Se2": {"Vzz_1e21_V_per_m2": -22.5, "asymmetry": 0.64}}}, "structure": {"cell": {"a": 8.271, "b": 8.359, "c": 9.645}, "sites": [["Ag", "4e", 0, 0.25, 0.5918], ["Mg", "4a", 0, 0, 0], ["Sn", "4c", 0.25, 0.25, 0.25], ["Se", "8h", 0, 0.033, 0.2775], ["Se", "8i", 0.2033, 0.25, -0.0223]], "relaxed_in": "r²SCAN+rVV10", "starting_structure": "a calculated one from the Alexandria database"}, "ground_state": {"method": "r²SCAN+rVV10", "program": "dft", "energy_above_hull_meV_per_atom": 98, "magnetic_order": "none"}, "notes_on_the_results": {"notes": ["At Ag, Sn, Se1 and Se2, a coarser mesh of k-points may change the gradient by up to a quarter, or by 0.04 × 10²¹ V/m² where it is small.", "Where the asymmetry is near 1, Vzz's sign and axis say little."]}, "run_times": {"this_property": ["r²SCAN+rVV10 single point with electric field gradients, 2 runs (14 atoms): 14 s (288 k-points) and 23 s (576 k-points) on 16 vCPUs (AMD EPYC)."]}}